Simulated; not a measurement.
{"formula": "InSb(P2O7)2", "space_group": "Pna2_1", "property": "electronic permittivity and Born charges", "method": {"name": "HSE06 perturbation theory, with the ions held, on the structure from r²SCAN", "program": "dft", "known_error": "In our tests of HSE06 on 19 crystals without moments, the electronic permittivity was typically 2% from the measured one, and at worst 35% too low."}, "notes": ["The indices and the reflectance, at normal incidence, hold well below the gap and above the vibrations, and the polarisability is by Clausius and Mossotti's relation. A single permittivity is a mean over directions, and the single index and the reflectance follow from the mean electronic permittivity. The principal indices are listed lowest first, and the birefringence is their spread.", "Tensors have x along a and y in the plane of a and b, and a Born tensor is that of the atom at its site's listed position, with a row for each direction of the field. An element's sites are numbered in the structure's order.", "The structure's stability wasn't tested in HSE06.", "The values leave out spin–orbit coupling.", "The remaining notes are on the crystal's structure and ground state.", "The gap in r²SCAN is typically 20 to 30% too narrow, by our tests."], "values": {"electronic_permittivity": 2.68, "refractive_index": 1.64, "principal_refractive_indices": [1.631, 1.638, 1.639], "birefringence": 0.008, "reflectance_below_the_gap": 0.058, "electronic_polarisability_Å3_per_formula_unit": 22.0, "electronic_permittivity_tensor": [[2.66, 0, 0], [0, 2.68, 0], [0, 0, 2.69]], "born_charges_e": [{"site": "In", "mean": 3.72, "tensor": [[3.68, 0.08, 0.29], [-0.19, 3.79, -0.01], [-0.28, -0.16, 3.7]]}, {"site": "Sb", "mean": 5.08, "tensor": [[5.03, -0.63, 0.47], [0.25, 5.12, 0.42], [-0.23, -0.1, 5.1]]}, {"site": "P1", "mean": 3.83, "tensor": [[3.42, 0.63, 0.44], [-0.7, 3.99, 0.02], [-0.63, 0.15, 4.08]]}, {"site": "P2", "mean": 3.95, "tensor": [[4.11, 0.27, 0.49], [-0.01, 4.11, 0.56], [-0.33, -0.56, 3.64]]}, {"site": "P3", "mean": 3.72, "tensor": [[3.66, -0.07, -0.28], [-0.16, 3.55, -0.59], [0.43, 0.72, 3.95]]}, {"site": "P4", "mean": 3.76, "tensor": [[4.06, -0.72, -0.43], [0.52, 3.52, -0.02], [0.25, -0.16, 3.71]]}, {"site": "O1", "mean": -1.74, "tensor": [[-1.33, 0.03, -0.51], [0.07, -1.09, 0.29], [-0.77, 0.11, -2.82]]}, {"site": "O2", "mean": -1.81, "tensor": [[-1.5, 0.58, 0.83], [0.75, -1.85, -0.77], [0.83, -0.91, -2.08]]}, {"site": "O3", "mean": -1.63, "tensor": [[-1.41, -0.45, -0.1], [-0.7, -2.37, -0.4], [-0.19, -0.28, -1.11]]}, {"site": "O4", "mean": -1.76, "tensor": [[-1.34, 0.01, -0.44], [0.21, -1.17, 0.47], [-0.91, 0.41, -2.78]]}, {"site": "O5", "mean": -1.81, "tensor": [[-1.92, 0.87, -0.8], [0.76, -1.95, 0.8], [-0.77, 0.69, -1.57]]}, {"site": "O6", "mean": -1.64, "tensor": [[-1.09, -0.28, 0.11], [-0.3, -2.45, 0.69], [0.08, 0.4, -1.37]]}, {"site": "O7", "mean": -1.82, "tensor": [[-1.18, -0.5, 0.07], [-0.46, -3.16, 0.2], [0.11, 0.34, -1.1]]}, {"site": "O8", "mean": -1.64, "tensor": [[-1.15, 0.06, -0.32], [0.06, -1.27, 0.42], [-0.19, 0.62, -2.49]]}, {"site": "O9", "mean": -1.77, "tensor": [[-1.05, -0.23, -0.12], [0.04, -3.05, -0.51], [0.04, -0.47, -1.22]]}, {"site": "O10", "mean": -1.63, "tensor": [[-1.19, 0.14, 0.34], [-0.01, -1.09, -0.28], [0.11, -0.38, -2.63]]}, {"site": "O11", "mean": -1.79, "tensor": [[-3.0, 0.12, -0.7], [0.23, -1.07, 0.1], [-0.51, 0.04, -1.31]]}, {"site": "O12", "mean": -1.61, "tensor": [[-2.58, 0.37, 0.12], [0.22, -1.08, 0.06], [0.26, -0.11, -1.17]]}, {"site": "O13", "mean": -1.82, "tensor": [[-2.95, 0.58, 0.82], [0.57, -1.19, -0.25], [0.61, -0.08, -1.32]]}, {"site": "O14", "mean": -1.59, "tensor": [[-2.27, -0.61, 0.21], [-0.4, -1.28, 0.03], [0.34, 0.06, -1.2]]}]}, "structure": {"cell": {"a": 7.955, "b": 16.154, "c": 7.999}, "sites": [["In", "4a", 0.0167, 0.1261, -0.0008], ["Sb", "4a", 0.0191, 0.3773, 0.5012], ["P", "4a", 0.0885, 0.5672, 0.6245], ["P", "4a", 0.0962, 0.8136, 0.897], ["P", "4a", 0.1064, 0.3294, 0.8858], ["P", "4a", 0.1252, 0.0753, 0.5965], ["O", "4a", 0.0053, 0.3216, 0.7183], ["O", "4a", 0.0206, 0.4101, 0.9675], ["O", "4a", 0.0194, 0.0042, 0.5418], ["O", "4a", 0.0346, 0.4244, 0.2741], ["O", "4a", 0.0547, 0.1586, 0.5108], ["O", "4a", 0.068, 0.2559, 0.9926], ["O", "4a", 0.0742, 0.7194, 0.8857], ["O", "4a", 0.1006, 0.855, 0.7317], ["O", "4a", 0.1279, 0.4746, 0.5991], ["O", "4a", 0.1428, 0.094, 0.7788], ["O", "4a", 0.1972, 0.567, 0.0174], ["O", "4a", 0.2126, 0.8519, 0.3611], ["O", "4a", 0.2433, 0.3297, 0.496], ["O", "4a", 0.2461, 0.6163, 0.637]], "relaxed_in": "r²SCAN", "starting_structure": "a calculated one from the Materials Project"}, "ground_state": {"method": "r²SCAN", "program": "dft", "energy_above_hull_meV_per_atom": 0, "magnetic_order": "none"}, "run_times": {"this_property": ["HSE06 single point (80 atoms, 4 k-points): 90 s on 16 vCPUs (Intel Xeon).", "HSE06 DFPT permittivity and Born charges with their ground state (80 atoms, 4 k-points, further k-points of its own for the field's response): 2.6 min on 32 vCPUs (AMD EPYC).", "Together these used 1.8 vCPU-hours."]}}